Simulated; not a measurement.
{"formula": "KI", "space_group": "Fm-3m", "property": "the gap in a hybrid whose exact exchange follows the crystal's screening at every distance", "method": {"name": "a range-separated dielectric-dependent hybrid, starting from the crystal as relaxed in r²SCAN+rVV10", "program": "dft", "run_in": "DD-RSH-CAM with spin–orbit coupling", "in_general": "DD-RSH-CAM (Chen et al., 2018, Phys. Rev. Materials 2, 073803) has full exact exchange at short range, and at long range a share 1/ε∞, by r²SCAN. Elements beyond Ni bring spin–orbit coupling, except beside some lanthanides. Zero-point motion is omitted. On 37 semiconductors without O or Cu, at measured cells, its mean error was 0.16 eV, and plain HSE06's 0.22. Many oxides' gaps are 0.5 to 1 eV too wide. The DFT code gives the permittivity, the screening and the levels. Our own scripts fit the range, and find the band edges, taking levels between the k-mesh's points from a like hybrid of shorter range."}, "notes": ["The share at long range is the inverse of the electronic permittivity, which by perturbation theory in r²SCAN is 2.78."], "values": {"band_gap_by_DD-RSH-CAM_in_eV": 6.39, "excess_of_the_least_direct_gap_over_the_band_gap_by_DD-RSH-CAM_in_eV": 0, "electronic_permittivity_by_r²SCAN": 2.78, "inverse_range_of_the_screening_in_Å⁻¹": 1.15}, "structure": {"cell": {"a": 7.006}, "sites": [["K", "4a", 0, 0, 0], ["I", "4b", 0.5, 0.5, 0.5]], "relaxed_in": "r²SCAN+rVV10", "starting_structure": "a measured one from the Crystallography Open Database"}, "notes_on_the_results": {"notes": ["The DFT code calculated the crystal as relaxed in r²SCAN+rVV10, with no atom moved, and made its orbitals self-consistent in the dielectric-dependent hybrid DD-RSH-CAM. Here its share of exact exchange falls from 100% at short range to 36.0% at long range, and the rest is PBE's. The share is half way down when two electrons are 0.41 Å apart.", "The inverse range, μ = 1.15 Å⁻¹, is fitted to the screening, as calculated at 338 wavevectors in the random-phase approximation on r²SCAN's bands.", "Band gap in DD-RSH-CAM, with spin–orbit coupling: 6.39 eV, direct, at Γ. Without the coupling the band gap is 6.75 eV."]}, "run_times": {"this_calculation": ["r²SCAN DFPT permittivity and Born charges with their ground state (2 atoms, 5×5×5 k-mesh, 6×6×6 k-mesh for the field's response in a reduced basis): 77 s on 4 vCPUs (Intel Xeon).", "RPA@r²SCAN dielectric matrix at one q-point with its ground state (2 atoms, 2×2×2 k-mesh, 772 empty bands, 150 eV screening cutoff): 5 s on 4 vCPUs (Intel Xeon).", "DD-RSH-CAM single point (2 atoms, 4×4×4 k-mesh): 3 s on 16 vCPUs (Intel Xeon).", "r²SCAN+SOC single point with band energies (2 atoms, 4×4×4 k-mesh, with a search for the band edges over many further k-points): 10 s on 4 vCPUs (Intel Xeon).", "DD-RSH-CAM+SOC single point (2 atoms, 4×4×4 k-mesh): 17 s on 16 vCPUs (Intel Xeon).", "Together these used 11 vCPU-minutes."]}}